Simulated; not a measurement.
{"formula": "Tl3VS4", "space_group": "I-43m", "property": "an insulator's band gap by Slater's half-occupation idea, a semilocal stand-in for GW", "method": {"name": "the DFT-1/2 method, starting from the crystal as relaxed in r²SCAN+rVV10", "program": "VASP 6.6.1; Quantum ESPRESSO 7.5 for the free atoms' tabulated potentials", "run_in": "PBEsol-1/2", "in_general": "Ferreira, Marques and Teles's method (2008) adds to PBEsol the change in an atom's potential on losing half an electron, cut off to give the widest gap. It is self-consistent, without spin–orbit coupling. Against Tran and Blaha's measured gaps (2017), ours average 0.3 eV too wide for 32 semiconductors (at worst 1.0), and too narrow for five wide-gap oxides (0.5), seven wide-gap halides (1.0), and copper(I) oxide and halides (0.9). Quantum ESPRESSO's atomic code gives that change in the potential, and VASP the levels. Our own scripts trim the change, add it to the PAW data, choose the shells and radii, and find the band edges.", "caveats": ["Its base functional and its rule for d shells were kept here partly because the alternatives overshot measured gaps further, and this crystal may have been among those compared."]}, "structure": {"cell": {"a": 7.503}, "sites": [["Tl", "6b", 0, 0.5, 0.5], ["V", "2a", 0, 0, 0], ["S", "8c", 0.1657, 0.1657, 0.1657]], "relaxed_in": "r²SCAN+rVV10", "starting_structure": "a measured one from the Crystallography Open Database"}, "values": {"band_gap_in_PBEsol-1/2_in_eV": 2.38, "excess_of_the_least_direct_gap_over_the_band_gap_in_PBEsol-1/2_in_eV": 0}, "notes_on_the_results": {"notes": ["Band gap in PBEsol-1/2, by VASP, on the structure that r²SCAN+rVV10 gave: 2.38 eV, direct, at N.", "In plain PBEsol, the valence top's projection on the atoms' orbitals is 73% S p and 19% Tl s. Tl 6s came to hold a quarter of it once another shell had been corrected. Half an electron was taken from each of S 3p and Tl 6s.", "The radii were scanned on a coarser k-mesh, where plain PBEsol gives a gap of 1.90 eV. With S 3p's potential cut off at 1.46, 1.71 and 2.00 Å, the gap is 2.28, 2.38 and 2.32 eV, against 1.94 without it, so 1.74 Å was taken, at the peak of a curve through those. With Tl 6s's potential cut off at 1.51, 1.76 and 2.06 Å, the gap is 2.36, 2.38 and 2.37 eV, against 2.12 without it, so 1.78 Å was taken, at the peak of a curve through those.", "With the correction, the projection is 74% S p and 19% Tl s at the valence top, and 84% V d at the conduction bottom.", "Band gap in r²SCAN+rVV10 itself, by our DFT code in the ground state: 2.11 eV, direct, at N."]}, "run_times": {"this_calculation": ["VASP, PBEsol-1/2 ground state and band-edge search, with the coarser runs that choose the correction (8 atoms, 4×4×4 k-mesh): 6.3 min on 16 vCPUs (Intel Xeon)."]}}